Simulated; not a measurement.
{"formula": "Sb2TeSe2", "space_group": "R-3m", "property": "infrared spectrum", "method": {"name": "r²SCAN+rVV10, from the harmonic vibrations at Γ and the Born charges, with the response to a field in r²SCAN", "program": "dft", "known_error": "In our tests of r²SCAN on 200 measured infrared and Raman lines of 41 crystals, half of the frequencies were within 1.6% and nine in ten within 7%, soft ones worst, but no intensity was compared with a measurement."}, "notes": ["By symmetry, the optical modes are 2A1g + 2Eg, seen in Raman spectra alone; and 2A2u + 2Eu, seen in infrared spectra alone.", "The lines are at their harmonic, transverse frequencies. Stability away from Γ wasn't calculated. Intensities are areas, averaged over directions and for a mole of the formula as it's written. A relative one has the largest as 100, and is null where symmetry forbids the line. Brackets give the direction of the field that is absorbed. Only the main shares of the kinetic energy are given. A line with no motion named may still stretch bonds.", "The remaining notes are on the crystal's structure and ground state.", "The ground state's two gaps alone don't show whether spin–orbit coupling has inverted the bands.", "Without spin–orbit coupling, a narrow gap in r²SCAN+rVV10 of a compound of Sb, Te, Hg or Tl can be too wide as well as too narrow.", "With spin–orbit coupling a gap in r²SCAN+rVV10 is usually too narrow, unless the bands are inverted, so it needn't be nearer the real one than the gap without."], "caution": "Some of these results are doubtful; see the notes after them.", "structure": {"cell": {"a": 4.117, "c": 29.586}, "sites": [["Sb", "6c", 0, 0, 0.403], ["Te", "3a", 0, 0, 0], ["Se", "6c", 0, 0, 0.2131]], "relaxed_in": "r²SCAN+rVV10", "starting_structure": "a calculated one from the Materials Project"}, "values": {"infrared_active_lines": 4, "strongest_line_cm-1": 49, "its_intensity_km_per_mol": 4440, "total_intensity_km_per_mol": 4795, "highest_polar_longitudinal_frequency_cm-1": 185, "lines": [{"frequency_cm-1": 49, "symmetry": "Eu (⊥ c)", "relative_intensity": 100, "raman_active": false, "kinetic_energy": "Sb 54%, Se 29%, Te 18%", "motion": "stretches Sb–Se"}, {"frequency_cm-1": 54, "symmetry": "Eg", "relative_intensity": null, "raman_active": true, "kinetic_energy": "Sb 76%, Se 24%"}, {"frequency_cm-1": 84, "symmetry": "A1g", "relative_intensity": null, "raman_active": true, "kinetic_energy": "Sb 50%, Se 50%"}, {"frequency_cm-1": 112, "symmetry": "Eu (⊥ c)", "relative_intensity": 3, "raman_active": false, "kinetic_energy": "Te 58%, Se 42%"}, {"frequency_cm-1": 124, "symmetry": "A2u (∥ c)", "relative_intensity": 2, "raman_active": false, "kinetic_energy": "Te 73%, Se 20%"}, {"frequency_cm-1": 131, "symmetry": "Eg", "relative_intensity": null, "raman_active": true, "kinetic_energy": "Se 76%, Sb 24%", "motion": "stretches Sb–Se"}, {"frequency_cm-1": 176, "symmetry": "A2u (∥ c)", "relative_intensity": 3, "raman_active": false, "kinetic_energy": "Se 50%, Sb 47%", "motion": "stretches Sb–Se"}, {"frequency_cm-1": 195, "symmetry": "A1g", "relative_intensity": null, "raman_active": true, "kinetic_energy": "Se 50%, Sb 50%", "motion": "stretches Sb–Se"}]}, "ground_state": {"method": "r²SCAN+rVV10", "program": "dft", "energy_above_hull_meV_per_atom": 47, "magnetic_order": "none"}, "notes_on_the_results": {"notes": ["The Born charges, as means over directions and each element's atoms, are 6.58 for Sb, −4.37 for Te and −4.39 for Se.", "Spin–orbit coupling may invert the bands, and these values, which leave it out, could then be far off.", "The remaining notes are on the crystal's structure and ground state.", "Another structure of this formula, one from the Materials Project in space group R3m, lies 38 meV per atom below the crystal."]}, "run_times": {"this_property": ["r²SCAN+rVV10 finite-difference Γ-point phonons with their ground state, 2 runs (5 atoms): 63 s (338 k-points) and 79 s (1,058 k-points) on 16 vCPUs (AMD EPYC).", "r²SCAN DFPT permittivity and Born charges with their ground state (5 atoms, 338 k-points, 8,112-point k-mesh for the field's response in a reduced basis): 28 min on 32 vCPUs (Intel Xeon).", "Together these used 16 vCPU-hours."]}}